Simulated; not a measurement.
{"formula": "Na2Co(PO4)F", "space_group": "Pbcn", "property": "Bader charges", "method": {"name": "r²SCAN+U (U = 2.3 eV on Co), with Bader's analysis of the density", "program": "our DFT code", "known_error": "In our tests on over 100 crystals, our DFT code's and VASP's mean charges of an element differed by 0.01 e in the median, and by about 0.3 e at most, in perchlorates, where our DFT code's match a calculation with all the electrons."}, "notes": ["Sites are numbered by element in the order of the structure's list, and are given only where an element's atoms differ by 0.05 e or more.", "A Bader charge is not an oxidation state: in a salt it's usually smaller, and in an alloy it also counts how the atoms share the space.", "Our own script averages the atoms' charges, and gives any maximum of the density on a bond between two like atoms of a non-metal or metalloid to those atoms.", "The remaining notes are on the crystal's structure and ground state.", "In our tests on oxides, the gap in r²SCAN with a U missed measured ones by 0.5 eV on average, and was about as often too wide as too narrow.", "r²SCAN+U can choose the wrong magnetic order, or give one to a crystal that really has none."], "caution": "The crystal's structure or ground state is in some doubt; see the notes after the results.", "structure": {"cell": {"a": 5.213, "b": 13.775, "c": 11.662}, "sites": [["Na", "8d", 0.2361, 0.2442, 0.1718], ["Na", "8d", 0.244, 0.3762, 0.9156], ["Co", "8d", 0.22, 0.4886, 0.673], ["P", "8d", 0.2052, 0.1187, 0.9118], ["O", "8d", 0.0891, 0.1052, 0.6055], ["O", "8d", 0.1572, 0.4649, 0.3468], ["O", "8d", 0.2089, 0.2829, 0.3667], ["O", "8d", 0.232, 0.3891, 0.5409], ["F", "4c", 0, 0.0965, 0.25], ["F", "4c", 0, 0.6265, 0.25]], "relaxed_in": "r²SCAN+U (U = 2.3 eV on Co)", "starting_structure": "a measured one from the Crystallography Open Database"}, "values": {"mean_charges_e": {"Na": 0.89, "Co": 1.48, "P": 3.87, "O": -1.58, "F": -0.83}, "charges_of_unlike_sites_e": {"O1": -1.57, "O2": -1.55, "O3": -1.61, "O4": -1.58}, "mean_basin_volumes_Å3": {"Na": 8.2, "Co": 9.5, "P": 2.8, "O": 15.9, "F": 12.1}}, "ground_state": {"method": "r²SCAN+U", "program": "our DFT code", "energy_above_hull_meV_per_atom": 0, "magnetic_order": "antiferromagnetic", "kind_of_order_is_decided_in_this_method": false}, "notes_on_the_results": {"notes": ["The remaining notes are on the crystal's structure and ground state.", "The magnetic order is undecided, since the lowest states are too close to rank with confidence.", "The gap depends on the order: in r²SCAN+U and on the same k-points, another state, with a net moment of 1.5 μB per formula unit, has a gap that is 0.07 eV narrower."]}, "run_times": {"this_property": ["Our DFT code, r²SCAN+U single point with Bader charges (72 atoms, 60 k-points, spin-polarised): 10 min on 16 vCPUs (AMD EPYC)."]}}